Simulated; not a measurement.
{"material": "ZrIr₃ on BeTe(001)", "family": "metallic compounds on III–V and II–VI semiconductors", "design": {"semiconductor": "BeTe", "face": "(001)", "contact": "ZrIr3"}, "name": "ZrIr₃ on BeTe(001)", "semiconductor": "BeTe", "semiconductor_face": "(001)", "contact": "ZrIr3", "contact_structure": "relaxed from COD 1523584", "contact_space_group": "Pm-3m", "spin": "none, so any magnetic order is left out", "terminating_element": null, "segregated_element": null, "method": "Periodic cells of alternating semiconductor and contact, each with two interfaces and its own orientation of the contact, which takes the strain. The learned potential PET-MAD chose each cell's endings and arrangement. Our DFT code then relaxed all but the semiconductor's middle in r²SCAN (PAW, 480 eV). A barrier joins r²SCAN's Fermi level to the bulk's HSE06 band edges through the electrostatic potential in that middle, with spin–orbit coupling in the valence edge. It and the interface energy are means of the cell's two interfaces. The interface energy is against the bulk semiconductor and the strained contact, whose strain energy is the learned potential's, at the chemical potentials given, which are in the middle of any range that is left free, and against the pure element for any added atoms. That with no reservoir has each cell at the potentials that favour it least, of those that the two crystals allow. A relaxation has settled once its forces are under 0.12 eV/Å and the next step promises under 0.03 eV, or once they are under 0.35 eV/Å and two steps have gained under 0.03 eV.", "check_against_measurements": {"summary": "This method failed its comparison with measurements on such contacts. Against 47 published barriers of cleanly laid contacts on III–V crystals, nearly all pure metals and two on an antimony-covered face, it was 0.30 eV off (root mean square), and 0.19 eV too low on average. The difference between two contacts on one crystal was 0.22 eV off, which is worse than the 0.17 eV of predicting none, though the difference between two semiconductors under one metal did beat that. These compounds, the ordered alloys and interface energies are unchecked. So these values are this method's, and aren't known to be a real contact's.", "properties": {}}, "notes": ["every interface is clean and at 0 K; the search lets the outer 3 to 4 Å of each crystal mix, which for a reactive metal can take up most or all of the contact, as that may be only 11 Å thick", "the search is short and can miss the lowest arrangement, and the barriers have no image lowering or band bending", "the k-mesh is shifted to leave out the zone's centre, so states at a band's very edge aren't sampled; a negative barrier means that the Fermi level lies in the band, and its size is rough", "VASP supplied the band edges' small steps from the k-mesh to the true extrema, and the spin–orbit shift", "the comparison with measurements above has no II–VI crystal; in a separate one, electron barriers on ZnS, ZnTe and CdTe were nearly 0.4 eV too low"], "caution": "Some of these results are doubtful; see the notes after them.", "electron_barrier_eV": 1.81, "hole_barrier_eV": 0.6, "hse06_band_gap_eV": 2.41, "interface_energy_J_per_m2": 1.0, "interface_energy_with_no_reservoir_J_per_m2": 1.97, "values_are": "means over the cells", "cells_without_a_result": 0, "barrier_standard_error_eV": 0.24, "barrier_standard_error_is": "from these cells' scatter", "chemical_potentials_against_the_elements_eV": {"Be": -0.47, "Te": -0.47, "Zr": -1.61, "Ir": -0.54}, "cells": [{"contact_face": "(100)", "contact_strains_percent": [1.2, 1.2], "area_angstrom2": 64.1, "formula": "Be33Ir37Te37Zr16", "electron_barrier_eV": 1.57, "hole_barrier_eV": 0.84, "interface_energy_J_per_m2": 0.9, "k_mesh": [4, 4, 1], "largest_force_eV_per_angstrom": 0.046, "relaxation_settled": true, "thickest_mixed_layer_angstrom": 0.9, "contact_atoms": 53, "contact_atoms_over_3.6_angstrom_from_the_semiconductors": 30, "structure_from_the_learned_potential": {"lattice_angstrom": [[8.005, 0.0, 0.0], [0.0, 8.005, 0.0], [-2.882, 0.778, 39.02]], "species": ["Ir", "Ir", "Ir", "Ir", "Ir", "Ir", "Ir", "Ir", "Te", "Ir", "Ir", "Ir", "Zr", "Zr", "Zr", "Zr", "Te", "Te", "Te", "Te", "Be", "Be", "Be", "Be", "Te", "Te", "Te", "Te", "Be", "Be", "Be", "Be", "Te", "Te", "Te", "Te", "Be", "Be", "Be", "Be", "Te", "Te", "Te", "Te", "Be", "Be", "Be", "Be", "Te", "Te", "Te", "Te", "Be", "Be", "Be", "Be", "Te", "Te", "Te", "Te", "Be", "Be", "Be", "Be", "Te", "Te", "Te", "Te", "Be", "Be", "Be", "Be", "Te", "Te", "Te", "Te", "Be", "Be", "Be", "Be", "Te", "Te", "Te", "Te", "Zr", "Zr", "Zr", "Zr", "Ir", "Ir", "Be", "Ir", "Ir", "Ir", "Ir", "Ir", "Ir", "Ir", "Ir", "Zr", "Zr", "Zr", "Zr", "Ir", "Ir", "Ir", "Ir", "Ir", "Ir", "Ir", "Ir", "Ir", "Ir", "Ir", "Ir", "Zr", "Zr", "Zr", "Zr", "Ir", "Ir", "Ir", "Ir"], "cartesian_positions_angstrom": [[4.813, 2.006, -15.74], [6.902, 4.089, -15.706], [6.904, 7.93, -15.705], [4.927, 6.008, -15.7], [2.897, 4.0, -15.685], [2.897, 0.016, -15.686], [0.905, 6.007, -15.687], [0.976, 2.004, -15.642], [6.826, 2.007, -14.077], [2.877, 6.011, -13.888], [6.91, 6.009, -13.83], [2.933, 2.008, -13.815], [4.794, 7.882, -13.644], [4.791, 4.135, -13.642], [0.998, 4.084, -13.596], [1.0, 7.928, -13.594], [4.075, 2.007, -11.403], [3.792, 6.01, -11.387], [7.814, 6.007, -11.367], [0.333, 2.002, -11.265], [6.203, 2.002, -10.023], [5.914, 6.005, -9.913], [1.899, 6.003, -9.904], [2.178, 2.001, -9.794], [5.99, 3.986, -8.543], [5.989, 0.017, -8.542], [2.016, 4.024, -8.461], [2.013, 7.982, -8.461], [7.991, 4.005, -7.082], [7.989, -0.0, -7.082], [4.017, 7.998, -7.063], [4.019, 4.011, -7.063], [4.021, 6.003, -5.657], [4.001, 2.001, -5.666], [-0.006, 6.003, -5.671], [-0.01, 2.001, -5.672], [6.004, 2.001, -4.245], [6.004, 6.004, -4.245], [2.001, 2.001, -4.245], [2.001, 6.004, -4.245], [6.004, 4.002, -2.83], [6.004, 8.005, -2.83], [2.001, 4.002, -2.83], [2.001, 8.005, -2.83], [0.0, 0.0, -1.415], [0.0, 4.002, -1.415], [4.002, 0.0, -1.415], [4.002, 4.002, -1.415], [0.0, 2.001, 0.0], [0.0, 6.004, 0.0], [4.002, 2.001, 0.0], [4.002, 6.004, 0.0], [2.001, 6.004, 1.415], [2.001, 2.001, 1.415], [6.004, 6.004, 1.415], [6.004, 2.001, 1.415], [2.001, 8.005, 2.83], [2.001, 4.002, 2.83], [6.004, 8.005, 2.83], [6.004, 4.002, 2.83], [4.002, 4.002, 4.245], [4.002, 0.0, 4.245], [8.005, 4.002, 4.245], [8.005, 0.0, 4.245], [4.001, 6.004, 5.658], [4.001, 1.999, 5.675], [-0.001, 6.0, 5.669], [-0.002, 2.002, 5.657], [5.991, 6.004, 7.07], [2.009, 6.004, 7.071], [1.984, 2.001, 7.075], [6.016, 2.001, 7.075], [1.986, -0.004, 8.493], [6.014, -0.005, 8.494], [5.995, 4.005, 8.497], [2.001, 4.005, 8.498], [3.998, 0.059, 9.881], [7.998, 4.044, 9.901], [3.997, 3.908, 9.936], [-0.003, 7.909, 9.945], [4.01, 6.005, 11.219], [0.001, 1.999, 11.226], [4.007, 1.986, 11.446], [0.008, 6.002, 11.488], [6.009, 4.781, 13.524], [2.009, 4.783, 13.525], [5.943, 0.852, 13.526], [2.073, 0.85, 13.526], [4.006, 6.794, 13.662], [0.004, 2.791, 13.67], [0.004, 6.77, 14.3], [6.016, 6.782, 15.401], [1.999, 6.782, 15.403], [0.005, 0.769, 15.403], [0.005, 4.776, 15.424], [2.058, 2.781, 15.427], [5.957, 2.78, 15.43], [4.006, 4.735, 15.434], [4.006, 0.81, 15.451], [6.006, 4.795, 17.443], [6.02, 0.781, 17.444], [2.006, 4.794, 17.445], [1.992, 0.781, 17.443], [0.004, 6.787, 17.401], [0.006, 2.779, 17.397], [4.007, 6.781, 17.396], [4.005, 2.781, 17.399], [0.0, 4.786, 19.371], [0.001, 0.782, 19.381], [4.009, 4.787, 19.378], [4.009, 0.782, 19.369], [6.008, 6.786, 19.376], [6.008, 2.784, 19.373], [2.006, 6.786, 19.372], [2.0, 2.784, 19.372], [6.007, 4.781, 21.333], [6.001, 0.788, 21.332], [2.001, 4.787, 21.32], [2.007, 0.783, 21.32], [0.005, 6.786, 21.341], [-0.012, 2.781, 21.34], [4.012, 6.783, 21.336], [4.003, 2.784, 21.365]]}, "structure_relaxed_in_r2scan": {"lattice_angstrom": [[8.005, 0.0, 0.0], [0.0, 8.005, 0.0], [-2.816, 0.823, 38.995]], "species": ["Ir", "Ir", "Ir", "Ir", "Ir", "Ir", "Ir", "Ir", "Te", "Ir", "Ir", "Ir", "Zr", "Zr", "Zr", "Zr", "Te", "Te", "Te", "Te", "Be", "Be", "Be", "Be", "Te", "Te", "Te", "Te", "Be", "Be", "Be", "Be", "Te", "Te", "Te", "Te", "Be", "Be", "Be", "Be", "Te", "Te", "Te", "Te", "Be", "Be", "Be", "Be", "Te", "Te", "Te", "Te", "Be", "Be", "Be", "Be", "Te", "Te", "Te", "Te", "Be", "Be", "Be", "Be", "Te", "Te", "Te", "Te", "Be", "Be", "Be", "Be", "Te", "Te", "Te", "Te", "Be", "Be", "Be", "Be", "Te", "Te", "Te", "Te", "Zr", "Zr", "Zr", "Zr", "Ir", "Ir", "Be", "Ir", "Ir", "Ir", "Ir", "Ir", "Ir", "Ir", "Ir", "Zr", "Zr", "Zr", "Zr", "Ir", "Ir", "Ir", "Ir", "Ir", "Ir", "Ir", "Ir", "Ir", "Ir", "Ir", "Ir", "Zr", "Zr", "Zr", "Zr", "Ir", "Ir", "Ir", "Ir"], "cartesian_positions_angstrom": [[4.757, 2.007, -15.712], [6.829, 4.061, -15.708], [6.83, 7.955, -15.71], [4.854, 6.008, -15.68], [2.829, 3.995, -15.67], [2.829, 0.018, -15.671], [0.814, 6.008, -15.672], [0.875, 2.005, -15.649], [6.765, 2.005, -14.054], [2.793, 6.008, -13.86], [6.812, 6.008, -13.81], [2.828, 2.005, -13.786], [4.715, 7.886, -13.673], [4.715, 4.13, -13.672], [0.924, 4.113, -13.622], [0.924, 7.904, -13.62], [4.104, 2.003, -11.415], [3.853, 6.006, -11.4], [7.889, 6.006, -11.38], [0.368, 2.004, -11.272], [6.244, 2.005, -10.022], [5.969, 6.007, -9.943], [1.959, 6.006, -9.912], [2.206, 2.003, -9.801], [6.015, 3.99, -8.552], [6.015, 0.018, -8.551], [2.04, 4.027, -8.466], [2.039, 7.984, -8.465], [8.011, 4.005, -7.092], [8.011, -0.0, -7.091], [4.038, 7.997, -7.072], [4.038, 4.013, -7.072], [4.029, 6.004, -5.653], [4.009, 2.002, -5.666], [-0.002, 6.004, -5.669], [-0.005, 2.002, -5.673], [6.004, 2.001, -4.245], [6.004, 6.004, -4.245], [2.001, 2.001, -4.245], [2.001, 6.004, -4.245], [6.004, 4.002, -2.83], [6.004, 8.005, -2.83], [2.001, 4.002, -2.83], [2.001, 8.005, -2.83], [0.0, 0.0, -1.415], [0.0, 4.002, -1.415], [4.002, 0.0, -1.415], [4.002, 4.002, -1.415], [0.0, 2.001, 0.0], [0.0, 6.004, 0.0], [4.002, 2.001, 0.0], [4.002, 6.004, 0.0], [2.001, 6.004, 1.415], [2.001, 2.001, 1.415], [6.004, 6.004, 1.415], [6.004, 2.001, 1.415], [2.001, 8.005, 2.83], [2.001, 4.002, 2.83], [6.004, 8.005, 2.83], [6.004, 4.002, 2.83], [4.002, 4.002, 4.245], [4.002, 0.0, 4.245], [8.005, 4.002, 4.245], [8.005, 0.0, 4.245], [4.003, 5.992, 5.66], [4.003, 1.986, 5.668], [0.0, 5.991, 5.664], [0.001, 1.995, 5.657], [5.999, 5.966, 7.076], [2.007, 5.966, 7.076], [1.992, 1.964, 7.077], [6.014, 1.964, 7.077], [1.986, -0.049, 8.496], [6.02, -0.048, 8.496], [5.995, 3.956, 8.5], [2.009, 3.956, 8.498], [4.004, 0.015, 9.873], [8.005, 3.921, 9.894], [4.001, 3.877, 9.938], [0.002, 7.803, 9.95], [4.006, 5.98, 11.239], [0.003, 1.864, 11.262], [4.003, 1.942, 11.407], [0.003, 5.843, 11.434], [6.01, 4.848, 13.574], [2.0, 4.848, 13.574], [5.915, 0.947, 13.569], [2.094, 0.943, 13.572], [4.005, 6.853, 13.643], [0.003, 2.868, 13.638], [0.002, 6.836, 14.511], [5.974, 6.843, 15.409], [2.035, 6.842, 15.411], [0.003, 0.87, 15.416], [0.003, 4.8, 15.443], [2.045, 2.843, 15.44], [5.962, 2.843, 15.434], [4.005, 4.789, 15.442], [4.006, 0.851, 15.462], [6.0, 4.84, 17.438], [6.012, 0.834, 17.435], [2.006, 4.842, 17.441], [1.995, 0.832, 17.436], [-0.002, 6.844, 17.381], [-0.0, 2.83, 17.464], [4.001, 6.831, 17.462], [4.002, 2.831, 17.379], [0.0, 4.848, 19.37], [0.001, 0.816, 19.375], [4.006, 4.82, 19.38], [4.005, 0.841, 19.374], [6.016, 6.832, 19.375], [5.996, 2.832, 19.381], [1.992, 6.833, 19.375], [2.007, 2.831, 19.38], [6.012, 4.828, 21.322], [6.009, 0.83, 21.32], [1.998, 4.836, 21.312], [2.001, 0.821, 21.313], [-0.002, 6.833, 21.356], [-0.005, 2.829, 21.317], [4.006, 6.831, 21.31], [4.006, 2.829, 21.381]]}}, {"contact_face": "(100)", "contact_strains_percent": [1.2, 1.2], "area_angstrom2": 80.1, "formula": "Be39Ir50Te45Zr21", "electron_barrier_eV": 2.04, "hole_barrier_eV": 0.36, "interface_energy_J_per_m2": 1.1, "rough_electron_barriers_at_the_semiconductors_upper_and_lower_faces_from_the_field_in_its_middle_eV": [1.9, 2.19], "k_mesh": [4, 4, 1], "largest_force_eV_per_angstrom": 0.047, "relaxation_settled": true, "thickest_mixed_layer_angstrom": 0.6, "contact_atoms": 71, "contact_atoms_over_3.6_angstrom_from_the_semiconductors": 50, "structure_from_the_learned_potential": {"lattice_angstrom": [[4.002, 8.005, 0.0], [-8.005, 4.002, 0.0], [-1.618, 4.937, 39.349]], "species": ["Ir", "Ir", "Ir", "Ir", "Ir", "Ir", "Ir", "Ir", "Ir", "Ir", "Ir", "Ir", "Ir", "Ir", "Ir", "Zr", "Zr", "Zr", "Zr", "Zr", "Te", "Te", "Te", "Te", "Te", "Be", "Be", "Be", "Be", "Te", "Te", "Te", "Te", "Te", "Be", "Be", "Be", "Be", "Be", "Te", "Te", "Te", "Te", "Te", "Be", "Be", "Be", "Be", "Be", "Te", "Te", "Te", "Te", "Te", "Be", "Be", "Be", "Be", "Be", "Te", "Te", "Te", "Te", "Te", "Be", "Be", "Be", "Be", "Be", "Te", "Te", "Te", "Te", "Te", "Be", "Be", "Be", "Be", "Be", "Te", "Te", "Te", "Te", "Te", "Be", "Be", "Be", "Be", "Be", "Te", "Te", "Te", "Te", "Te", "Be", "Be", "Be", "Be", "Te", "Te", "Te", "Te", "Te", "Zr", "Be", "Ir", "Zr", "Zr", "Zr", "Zr", "Ir", "Ir", "Zr", "Ir", "Ir", "Ir", "Ir", "Ir", "Ir", "Ir", "Ir", "Ir", "Ir", "Ir", "Ir", "Zr", "Zr", "Zr", "Zr", "Zr", "Ir", "Ir", "Ir", "Ir", "Ir", "Ir", "Ir", "Ir", "Ir", "Ir", "Ir", "Ir", "Ir", "Ir", "Ir", "Zr", "Zr", "Zr", "Zr", "Zr", "Ir", "Ir", "Ir", "Ir", "Ir"], "cartesian_positions_angstrom": [[-2.759, 4.342, -15.652], [-2.34, 7.157, -15.649], [0.052, 3.958, -15.637], [-1.939, 9.964, -15.633], [-5.557, 4.76, -15.63], [-5.153, 7.57, -15.626], [-0.361, 1.158, -15.607], [0.848, 9.548, -15.603], [0.476, 6.754, -15.604], [-4.742, 10.367, -15.602], [-1.161, 5.535, -13.832], [-3.515, 8.76, -13.797], [2.06, 7.963, -13.764], [-6.763, 6.393, -13.788], [-4.36, 3.161, -13.764], [-3.948, 5.96, -13.715], [-1.567, 2.8, -13.66], [-0.768, 8.333, -13.624], [-3.12, 11.589, -13.619], [1.674, 5.13, -13.605], [-0.171, 6.146, -11.512], [-4.096, 9.801, -11.468], [0.219, 1.762, -11.43], [-4.025, 2.126, -11.37], [-4.002, 5.993, -10.953], [-1.97, 2.039, -9.921], [-2.083, 10.003, -9.934], [-1.962, 6.041, -9.769], [-5.982, 6.017, -9.643], [2.01, 7.998, -8.639], [-1.922, 3.998, -8.472], [1.96, 4.088, -8.506], [-1.973, 8.059, -8.452], [-6.054, 3.932, -8.436], [0.097, 8.053, -7.119], [-4.076, 8.007, -7.102], [3.901, 8.008, -7.089], [-3.988, 3.976, -7.079], [0.078, 3.986, -7.032], [0.016, 10.006, -5.646], [-3.999, 5.997, -5.675], [-4.022, 10.003, -5.657], [-0.003, 1.986, -5.637], [0.008, 6.032, -5.666], [2.001, 6.004, -4.245], [-2.001, 2.001, -4.245], [-2.001, 6.004, -4.245], [-2.001, 10.006, -4.245], [-6.004, 6.004, -4.245], [2.001, 8.005, -2.83], [-2.001, 4.002, -2.83], [-2.001, 8.005, -2.83], [-6.004, 4.002, -2.83], [-6.004, 8.005, -2.83], [-4.002, 8.005, -1.415], [0.0, 0.0, -1.415], [0.0, 4.002, -1.415], [0.0, 8.005, -1.415], [-4.002, 4.002, -1.415], [-4.002, 10.006, 0.0], [0.0, 2.001, 0.0], [0.0, 6.004, 0.0], [0.0, 10.006, 0.0], [-4.002, 6.004, 0.0], [-2.001, 6.004, 1.415], [-2.001, 10.006, 1.415], [-6.004, 6.004, 1.415], [2.001, 6.004, 1.415], [-2.001, 2.001, 1.415], [-2.001, 8.005, 2.83], [-6.004, 4.002, 2.83], [-6.004, 8.005, 2.83], [2.001, 8.005, 2.83], [-2.001, 4.002, 2.83], [0.0, 4.002, 4.245], [0.0, 8.005, 4.245], [-4.002, 4.002, 4.245], [-4.002, 8.005, 4.245], [4.002, 8.005, 4.245], [0.012, 5.998, 5.652], [-0.003, 10.005, 5.674], [-4.026, 6.014, 5.668], [-3.994, 9.984, 5.663], [-0.001, 2.013, 5.655], [-1.994, 6.096, 7.047], [-1.99, 1.999, 7.064], [2.009, 5.951, 7.072], [-6.038, 6.045, 7.1], [-2.004, 9.926, 7.112], [2.075, 7.95, 8.438], [-2.06, 4.059, 8.449], [-6.048, 4.035, 8.467], [-2.1, 7.969, 8.53], [1.924, 4.002, 8.62], [-0.009, 7.986, 9.648], [-4.064, 4.014, 9.811], [-7.988, 4.015, 9.912], [-0.185, 4.032, 9.928], [-3.85, 1.958, 10.992], [0.137, 6.226, 11.447], [-0.16, 1.99, 11.461], [-3.764, 10.074, 11.478], [-4.011, 5.722, 11.584], [-5.872, 7.997, 11.665], [-1.598, 9.099, 12.374], [-0.477, 7.382, 13.83], [2.413, 6.885, 13.816], [-6.328, 5.267, 13.829], [-0.78, 4.502, 13.875], [-3.84, 2.153, 13.904], [-2.717, 10.448, 13.918], [-1.117, 1.687, 13.925], [-3.232, 7.62, 13.94], [-3.55, 4.869, 14.008], [2.021, 4.075, 14.141], [1.242, 8.481, 15.794], [0.794, 5.754, 15.794], [-7.974, 4.082, 15.807], [-1.558, 8.89, 15.82], [-5.182, 3.671, 15.83], [-4.342, 9.338, 15.824], [-1.946, 6.093, 15.836], [0.404, 2.844, 15.845], [-2.333, 3.295, 15.856], [-4.771, 6.433, 15.873], [2.432, 6.893, 17.821], [-3.974, 2.079, 17.82], [-6.38, 5.274, 17.836], [-0.749, 4.49, 17.834], [-3.159, 7.707, 17.821], [-5.967, 8.088, 17.778], [-0.366, 7.294, 17.815], [-2.767, 10.496, 17.817], [-1.174, 1.67, 17.819], [-3.551, 4.882, 17.82], [0.84, 5.687, 19.773], [-1.565, 8.893, 19.776], [-7.972, 4.084, 19.785], [-2.363, 3.286, 19.773], [-4.768, 6.491, 19.766], [-4.37, 9.292, 19.774], [1.236, 8.49, 19.779], [-5.157, 3.687, 19.778], [0.439, 2.887, 19.77], [-1.965, 6.09, 19.775], [2.43, 6.894, 21.724], [-3.958, 2.092, 21.728], [-6.363, 5.289, 21.724], [-0.768, 4.493, 21.726], [-3.175, 7.687, 21.723], [-5.975, 8.076, 21.736], [-0.377, 7.288, 21.741], [-2.753, 10.488, 21.738], [-1.16, 1.701, 21.744], [-3.565, 4.889, 21.759]]}, "structure_relaxed_in_r2scan": {"lattice_angstrom": [[4.002, 8.005, 0.0], [-8.005, 4.002, 0.0], [-1.635, 4.944, 39.296]], "species": ["Ir", "Ir", "Ir", "Ir", "Ir", "Ir", "Ir", "Ir", "Ir", "Ir", "Ir", "Ir", "Ir", "Ir", "Ir", "Zr", "Zr", "Zr", "Zr", "Zr", "Te", "Te", "Te", "Te", "Te", "Be", "Be", "Be", "Be", "Te", "Te", "Te", "Te", "Te", "Be", "Be", "Be", "Be", "Be", "Te", "Te", "Te", "Te", "Te", "Be", "Be", "Be", "Be", "Be", "Te", "Te", "Te", "Te", "Te", "Be", "Be", "Be", "Be", "Be", "Te", "Te", "Te", "Te", "Te", "Be", "Be", "Be", "Be", "Be", "Te", "Te", "Te", "Te", "Te", "Be", "Be", "Be", "Be", "Be", "Te", "Te", "Te", "Te", "Te", "Be", "Be", "Be", "Be", "Be", "Te", "Te", "Te", "Te", "Te", "Be", "Be", "Be", "Be", "Te", "Te", "Te", "Te", "Te", "Zr", "Be", "Ir", "Zr", "Zr", "Zr", "Zr", "Ir", "Ir", "Zr", "Ir", "Ir", "Ir", "Ir", "Ir", "Ir", "Ir", "Ir", "Ir", "Ir", "Ir", "Ir", "Zr", "Zr", "Zr", "Zr", "Zr", "Ir", "Ir", "Ir", "Ir", "Ir", "Ir", "Ir", "Ir", "Ir", "Ir", "Ir", "Ir", "Ir", "Ir", "Ir", "Zr", "Zr", "Zr", "Zr", "Zr", "Ir", "Ir", "Ir", "Ir", "Ir"], "cartesian_positions_angstrom": [[-2.738, 4.337, -15.621], [-2.328, 7.145, -15.614], [0.067, 3.946, -15.616], [-1.925, 9.951, -15.619], [-5.532, 4.751, -15.609], [-5.136, 7.554, -15.598], [-0.348, 1.132, -15.578], [0.885, 9.539, -15.567], [0.499, 6.76, -15.571], [-4.739, 10.356, -15.583], [-1.159, 5.532, -13.807], [-3.498, 8.743, -13.774], [2.095, 7.935, -13.644], [-6.73, 6.367, -13.764], [-4.349, 3.161, -13.737], [-3.928, 5.941, -13.68], [-1.541, 2.798, -13.677], [-0.758, 8.352, -13.664], [-3.081, 11.564, -13.67], [1.664, 5.104, -13.648], [-0.145, 6.188, -11.538], [-4.141, 9.817, -11.505], [0.189, 1.725, -11.471], [-4.053, 2.135, -11.359], [-4.004, 6.002, -10.904], [-2.01, 2.042, -9.904], [-2.085, 10.019, -9.906], [-1.964, 6.062, -9.747], [-5.982, 5.998, -9.628], [1.996, 7.996, -8.64], [-1.917, 4.003, -8.477], [1.946, 4.078, -8.502], [-1.982, 8.073, -8.445], [-6.068, 3.936, -8.418], [0.09, 8.06, -7.109], [-4.082, 8.007, -7.091], [3.885, 8.018, -7.079], [-3.986, 3.986, -7.072], [0.068, 3.987, -7.023], [0.015, 10.015, -5.649], [-3.998, 6.001, -5.675], [-4.028, 10.007, -5.661], [-0.006, 1.99, -5.634], [0.006, 6.034, -5.669], [2.001, 6.004, -4.245], [-2.001, 2.001, -4.245], [-2.001, 6.004, -4.245], [-2.001, 10.006, -4.245], [-6.004, 6.004, -4.245], [2.001, 8.005, -2.83], [-2.001, 4.002, -2.83], [-2.001, 8.005, -2.83], [-6.004, 4.002, -2.83], [-6.004, 8.005, -2.83], [-4.002, 8.005, -1.415], [0.0, 0.0, -1.415], [0.0, 4.002, -1.415], [0.0, 8.005, -1.415], [-4.002, 4.002, -1.415], [-4.002, 10.006, 0.0], [0.0, 2.001, 0.0], [0.0, 6.004, 0.0], [0.0, 10.006, 0.0], [-4.002, 6.004, 0.0], [-2.001, 6.004, 1.415], [-2.001, 10.006, 1.415], [-6.004, 6.004, 1.415], [2.001, 6.004, 1.415], [-2.001, 2.001, 1.415], [-2.001, 8.005, 2.83], [-6.004, 4.002, 2.83], [-6.004, 8.005, 2.83], [2.001, 8.005, 2.83], [-2.001, 4.002, 2.83], [0.0, 4.002, 4.245], [0.0, 8.005, 4.245], [-4.002, 4.002, 4.245], [-4.002, 8.005, 4.245], [4.002, 8.005, 4.245], [0.013, 5.997, 5.648], [0.002, 10.008, 5.67], [-4.024, 6.015, 5.669], [-3.997, 9.983, 5.666], [-0.002, 2.015, 5.656], [-1.988, 6.088, 7.038], [-1.989, 2.002, 7.062], [2.001, 5.946, 7.072], [-6.037, 6.05, 7.095], [-1.996, 9.927, 7.095], [2.077, 7.953, 8.44], [-2.05, 4.06, 8.462], [-6.038, 4.034, 8.456], [-2.07, 7.969, 8.509], [1.95, 4.003, 8.623], [0.007, 7.995, 9.652], [-4.065, 4.016, 9.806], [-7.973, 4.012, 9.888], [-0.143, 3.969, 9.872], [-3.866, 1.969, 10.992], [0.155, 6.269, 11.497], [-0.15, 1.963, 11.471], [-3.774, 10.083, 11.51], [-4.051, 5.734, 11.608], [-5.912, 8.023, 11.77], [-1.613, 9.132, 12.364], [-0.469, 7.387, 13.836], [2.426, 6.91, 13.837], [-6.339, 5.233, 13.864], [-0.812, 4.499, 13.9], [-3.844, 2.141, 13.909], [-2.702, 10.465, 13.942], [-1.127, 1.675, 13.916], [-3.198, 7.634, 13.957], [-3.537, 4.859, 13.989], [2.022, 4.074, 14.205], [1.249, 8.476, 15.789], [0.795, 5.762, 15.776], [-7.984, 4.083, 15.809], [-1.552, 8.889, 15.821], [-5.166, 3.677, 15.825], [-4.331, 9.336, 15.81], [-1.952, 6.093, 15.828], [0.382, 2.854, 15.835], [-2.335, 3.294, 15.852], [-4.758, 6.432, 15.857], [2.43, 6.889, 17.813], [-3.966, 2.078, 17.811], [-6.372, 5.276, 17.821], [-0.754, 4.491, 17.823], [-3.158, 7.703, 17.813], [-5.97, 8.091, 17.781], [-0.364, 7.296, 17.81], [-2.766, 10.499, 17.814], [-1.163, 1.679, 17.828], [-3.561, 4.887, 17.83], [0.836, 5.685, 19.765], [-1.567, 8.896, 19.765], [-7.966, 4.084, 19.771], [-2.363, 3.283, 19.76], [-4.764, 6.492, 19.759], [-4.371, 9.285, 19.764], [1.232, 8.49, 19.763], [-5.156, 3.69, 19.76], [0.44, 2.886, 19.761], [-1.963, 6.089, 19.761], [2.436, 6.89, 21.696], [-3.958, 2.087, 21.699], [-6.359, 5.284, 21.699], [-0.768, 4.489, 21.698], [-3.172, 7.683, 21.696], [-5.971, 8.077, 21.713], [-0.372, 7.284, 21.727], [-2.752, 10.492, 21.72], [-1.162, 1.693, 21.722], [-3.563, 4.887, 21.738]]}}], "notes_on_the_results": {"notes": ["in cells 1 and 2 the two interfaces together are rich in the semiconductor's anions, as the search could choose among a face's endings and add atoms; a real contact with fewer to draw on could have another barrier", "the search could add or remove atoms at the chemical potentials given, as if from a reservoir, and the interface energy includes what that gained; had the two crystals been their only source, with pure elements left over, the same cells would give 1.97 J/m², or less if those elements reacted in turn"]}, "run_times": ["structure search with the learned potential PET-MAD, 3 runs (123 to 155 atoms): 783 to 969 s each on 16 vCPUs (AMD EPYC).", "r²SCAN relaxation in our DFT code, 2 runs (123 to 155 atoms): 147 to 223 s each on 16 vCPUs (AMD EPYC).", "r²SCAN single point in our DFT code (123 atoms): 559 s on 16 vCPUs (AMD EPYC).", "r²SCAN single point in our DFT code (155 atoms): 149 s on 60 vCPUs (AMD EPYC)."]}